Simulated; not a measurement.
{"formula": "CoFeP4O12", "space_group": "C2/c", "property": "a calculation that gave no result", "of": {"calculation": "a core-hole calculation", "settings": {"element": "Fe"}}, "method": {"name": "a core-hole calculation in r²SCAN, for the crystal as relaxed in r²SCAN+U (U = 2.3 eV on Co and 2.5 eV on Fe)", "program": "VASP 6.6.1"}, "notes": ["The remaining notes are on the crystal's structure and ground state.", "In our tests on oxides, the gap in r²SCAN with a U missed measured ones by 0.5 eV on average, and was about as often too wide as too narrow.", "r²SCAN+U can choose the wrong magnetic order, or give one to a crystal that really has none."], "structure": {"cell": {"a": 11.861, "b": 8.359, "c": 9.96, "beta": 118.56}, "sites": [["Co", "4c", 0.25, 0.25, 0], ["Fe", "4e", 0, 0.5524, 0.25], ["P", "8f", 0.01, 0.2348, 0.4773], ["P", "8f", 0.195, 0.0065, 0.6968], ["O", "8f", 0.0344, 0.3757, 0.4069], ["O", "8f", 0.0482, 0.2561, 0.918], ["O", "8f", 0.0756, 0.1093, 0.1538], ["O", "8f", 0.142, 0.1399, 0.5658], ["O", "8f", 0.2044, 0.4168, 0.824], ["O", "8f", 0.2322, 0.0761, 0.8479]], "relaxed_in": "r²SCAN+U (U = 2.3 eV on Co and 2.5 eV on Fe)", "starting_structure": "a guess, made by putting other elements into another crystal's structure, and relaxing or resizing it with learned potentials"}, "ground_state": {"method": "r²SCAN+U", "program": "our DFT code", "energy_above_hull_meV_per_atom": 0, "magnetic_order": "antiferromagnetic"}, "notes_on_the_results": {"notes": ["The electrons did not reach self-consistency."]}, "run_times": {"this_calculation": ["VASP, r²SCAN ground state with its core levels (72 atoms, 60 k-points, spin-polarised): 8.3 h on 16 vCPUs (AMD EPYC).", "VASP, r²SCAN ΔSCF core-level binding energy from a ground state and a core-hole run, with its SCF unconverged (72 atoms, 12 k-points, spin-polarised): 5.4 h on 16 vCPUs (AMD EPYC).", "Together these used 219 vCPU-hours."]}}